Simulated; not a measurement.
{"formula": "InAs", "space_group": "F-43m", "property": "point defect", "of": {"defect": "interstitial Al"}, "method": {"name": "HSE06 supercell at one k-point, with the atoms relaxed from where r²SCAN+rVV10 left them after a search in PBEsol, and corrected for its size, with r²SCAN+rVV10's changes of energy in a larger supercell of 128 atoms", "program": "VASP 6.6.1, with our DFT code for the band gap and the permittivities, and pydefect 0.10.1 for the correction", "known_error": "This sort of defect wasn't checked systematically, but donors' levels deeper than 0.1 eV were 0.3 eV from measured ones on average, and anion vacancies' 0.5 eV; those tests had no larger supercell and no relaxation in the hybrid. This method failed a later check on impurities in Ge, which was that check's only host with a gap under 1 eV. It missed 9 of 19 measured levels, and we allowed at most a fifth. With each missed one put at a band edge, it was off by 31% of the gap on average, and a guess of mid-gap by 24%. That leaves out 11 more, which it hadn't settled or hadn't been run for."}, "notes": ["Charges from +3 to +1 were calculated, in a supercell of 54 atoms whose images lie 12.9 Å apart. There, at one mean-value k-point, away from Γ, VASP relaxed nine defect structures with PBEsol, and then, with r²SCAN+rVV10, the best at each charge that the defect held. A relaxation stops, often at its first step in the second functional, once it is predicted to gain under 4 meV more in the first or 8 meV in the second, and that gain is counted. One that runs out of steps may have up to 50 meV left. The size correction (after Kumagai and Oba) uses a static permittivity of 14.9, from our DFT code's perturbation theory with r²SCAN. That functional gives this crystal a direct gap of only 0.15 eV, so the permittivity is a rough one, from a coarse k-mesh that avoids the points of high symmetry.", "Only its likeliest places were calculated, so a lower one may have been missed. Only the nearest neighbours are listed, so longer bonds may be left out."], "caution": "The crystal's structure or ground state is in some doubt; see the notes after the results.", "structure": {"cell": {"a": 6.082}, "sites": [["In", "4a", 0, 0, 0], ["As", "4c", 0.25, 0.25, 0.25]], "relaxed_in": "r²SCAN+rVV10", "starting_structure": "a measured one from the Crystallography Open Database"}, "values": {"host_band_gap_eV": 0.43, "stable_charges": null, "transition_levels": [{"charges": "+3/+2", "above_valence_band_eV": null, "below_conduction_band_eV": null}, {"charges": "+2/+1", "above_valence_band_eV": null, "below_conduction_band_eV": null}, {"charges": "+1/0", "above_valence_band_eV": null, "below_conduction_band_eV": null}]}, "ground_state": {"method": "r²SCAN+rVV10", "program": "our DFT code", "energy_above_hull_meV_per_atom": 0, "magnetic_order": "none"}, "notes_on_the_results": {"notes": ["VASP then relaxed the perfect cell and three of the defect's structures in HSE06, on the same lattice but without dispersion forces. The perfect cell's atoms hardly moved. The valence-band top is the perfect cell's highest level, moved by r²SCAN's step from its k-point to the true top, and the gap of 0.4 eV is HSE06's by our DFT code.", "With r²SCAN+rVV10, VASP also relaxed the states that are stable or nearly so in a larger supercell, of 128 atoms whose images lie 17.2 Å apart, and corrected them likewise. That changed their energies by −0.09 eV at +3, +0.04 eV at +2 and +0.09 eV at +1. HSE06 wasn't run in that cell, and its energies at those charges are given the same changes. A still larger cell might move a level by up to as much again, either way.", "As the Fermi level rises through the gap, the defect's charge seems to go from +3 to +2, then +1, then 0. (+3/+2) isn't settled: at a charge of +2, the search for a trapped electron found only one that has at most a quarter of its orbital on any one atom, and whose depth this method can't give. (+2/+1) isn't settled: at a charge of +2, the search for a trapped electron found only one that has at most a quarter of its orbital on any one atom, and whose depth this method can't give. (+1/0) isn't settled: at a charge of +1, a further electron may well be held like the one before it, but this method can't show by how much. It isn't known whether the defect can turn negative.", "Counting from the valence-band top, the study from r²SCAN+rVV10's energies, in the same gap, has (+3/+2) at 0.39 eV; (+2/+1) not settled; (+1/0) not settled. Not all of that study's levels are settled.", "At a charge of +3, it has 4 As at 2.53 to 2.56 Å.", "The defect's own relaxation in HSE06 gained 0.01 eV at +3, 0.00 eV at +2 and 0.00 eV at +1.", "These further numbers aren't settled. By HSE06's own states, at +3, +2 and +1, (+3/+2) lies 0.10 eV inside the conduction band, and (+2/+1) lies 0.38 eV inside the conduction band.", "This defect has settled charges or levels only in r²SCAN+rVV10, so no other functional confirms them. The defect wasn't calculated in DD-RSH-CAM.", "Across a series of dopants between the atoms in this crystal, r²SCAN+rVV10 and HSE06 only partly agree on the trend of the levels that both give as values. Among 6 dopants, 15 pairs of those levels have the same charges and lie at least 5% of the gap apart in some functional, and both put 11 of these pairs in the same order. That leaves out any level that one of them doesn't settle, on which they may agree less. On whether a dopant can turn positive, negative, both or neither anywhere in the gap, they agree for 11 of the 11 whose stable charges both give. DD-RSH-CAM has too few of those levels to be compared.", "The remaining notes are on the crystal's structure and ground state.", "In r²SCAN+rVV10, a gap as narrow as this crystal's is often half the real one, or less."]}, "run_times": {"this_property": ["Our DFT code, r²SCAN single point, 2 runs (2 atoms): 2 s (6×6×6 k-mesh) and 6 s (9×9×9 k-mesh) on 4 vCPUs (AMD EPYC 9R45).", "Our DFT code, r²SCAN single point with band energies, 4 runs (2 atoms, 7×7×7 k-mesh): from 3 s (bands at 2 k-points) to 5 s (bands at 4 k-points) on 4 vCPUs, summing to 16 s.", "Our DFT code, HSE06 single point with band energies, 2 runs (2 atoms, 7×7×7 k-mesh): 5 s (bands at 1 k-point) and 17 s (bands at 2 k-points) on 16 vCPUs (AMD EPYC).", "Our DFT code, r²SCAN DFPT permittivity and Born charges with their ground state (2 atoms, 5×5×5 k-mesh): 16 s on 4 vCPUs (Intel Xeon Platinum 8488C).", "Our DFT code, r²SCAN DFPT Γ-point phonons with their ground state (2 atoms, 5×5×5 k-mesh): 31 s on 4 vCPUs (Intel Xeon Platinum 8259CL).", "pydefect, finite-size charge corrections, 24 runs: 2 to 4 s each on 4 vCPUs (AMD EPYC), summing to 73 s.", "Its runs, timed or not, include those on the perfect crystal, and the semilocal search for the defect's structures."]}}